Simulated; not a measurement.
{"property": "adsorption energy", "adsorbate": "SiH4", "adsorbate_name": "silane", "adsorbate_formula": "H4Si", "surface": "bare Cu(100)", "series": ["Adsorption of the hydrides of Si, P, S and Cl on bare Cu(100), changing the element", "Adsorption of the chlorosilanes on bare Cu(100), changing the number of Cl", "Adsorption of the methylsilanes on bare Cu(100), changing the number of methyl groups", "Adsorption of the dimethylaminosilanes on bare Cu(100), changing the number of amino groups", "Adsorption of the compounds SiX4 on bare Cu(100), changing the ligands", "Adsorption of the compounds MH4 on bare Cu(100), changing the central atom M", "Adsorption of SiH4 on bare Cu, changing the face"], "definition": "The energy of the slab with one adsorbate, less those of the relaxed clean slab and the free adsorbate, so that a negative one means binding. It has no zero-point, thermal or spin–orbit term.", "method": "Plane-wave PAW DFT, with a dipole correction and Gaussian smearing of 0.2 eV, extrapolated to none. r²SCAN+rVV10 relaxed the slabs at a cutoff of 570 eV with a shifted 2×2 mesh, and their energies are single points with a shifted 4×4 mesh. rev-vdW-DF2, vdW-DF2 and RPBE each relaxed the lowest structure and its references again, with no search of its own (so a looser form may be lower in it) and with the slab scaled to its own lattice, at 510 eV (570 for vdW-DF2). The free adsorbate is in a box, at Γ with 0.01 eV of smearing. The DFT code's cutoffs are the middle of a smooth edge, and its single points have its search for lower electronic states. The slab's runs have no spin.", "slab": "The slab was cut from the bulk crystal, with 4 atomic layers. The lowest 2 are held at the bulk's places. Its cell has 64 Cu, and one adsorbate on one side, which is 0.99 per nm².", "search": "The learned potential PET-MAD with D3 and another learned potential proposed poses from 208 starts and 48 further moves. DFT took a few steps in 10 trials, and went on to relax 4. The search was for the whole molecule, and didn't look for its reactions, whose products may lie much lower. Starts were put in contact, so a barrier may lie between the gas and a structure here.", "known_errors": "Against 16 measured energies of NH₃ and small organic molecules on Cu, Ag, Au and Pt, r²SCAN+rVV10 failed our check. It missed them by 0.22 eV on average (31% of their mean), always binding too strongly, and changes between like cases by 0.22 eV (42%). The other methods' errors in the energies were 11% in rev-vdW-DF2, 34% in vdW-DF2 and 55% in RPBE (4 cases). None of those adsorbates had Si. Against the RPA on its own structures, on Cu, Ru, Mo and TiN, r²SCAN+rVV10 bound molecules more strongly by 0.42 eV on average (44%, in 38 cases), and atoms and radicals by 0.45 eV (12%, in 17). rev-vdW-DF2 did so by 21% and 13%. In 70 random cases, two searches that were at least as thorough as this one differed by over 0.05 eV in five (by up to 1.2 eV, or about 50%), and in a sixth only one of them found a minimum with the molecule whole. So a lower structure is missed in a few per cent or more. In 25 cases, 1.3 to 2 times the area moved the energy by 0.02 eV on average (1%), and 0.19 at most. On ten metallic faces two more held layers moved CO's and O's energies by 0.06 eV on average (2%), and by 0.13 at most.", "adsorption_energy_eV": {"r²SCAN+rVV10": -0.78, "rev-vdW-DF2": -0.42, "vdW-DF2": -0.19, "RPBE": 0.11}, "agreement": "The functionals disagree on the sign, which is negative only in r²SCAN+rVV10, rev-vdW-DF2 and vdW-DF2. They span 0.89 eV, or 114% of r²SCAN+rVV10's value.", "lower_product_from_another_start": {"about": "So in r²SCAN+rVV10 the whole adsorbate is at best metastable. The barrier to this wasn't calculated and may be high, and other products may lie lower.", "binding": "It is split into SiH2 (bonded to the surface's Cu) and 2 × H (bonded to the surface's Cu). Within the adsorbate 2 Si–H bonds opened.", "energy_from_the_same_zero_eV": {"r²SCAN+rVV10": -0.91, "rev-vdW-DF2": -0.46, "vdW-DF2": null, "RPBE": null}, "why_null": {"vdW-DF2": "It didn't keep this form in that functional. 3 of its H are each bonded to 1 Cu of the surface; its Si is bonded to 4 Cu of the surface.", "RPBE": "It didn't keep this form in that functional. 3 of its H are each bonded to 1 Cu of the surface; its Si is bonded to 4 Cu of the surface."}}, "in_r²SCAN+rVV10": {"geometry": {"about": "A bond here is a distance within 0.4 Å of the sum of two covalent radii, or 0.3 Å with H.", "binding": "Its Si is bonded to 2 Cu of the surface; 2 of its H are each bonded to 1 Cu of the surface.", "bonds_to_the_surface": {"adsorbate Si (which had bonds to 4 H) to surface Cu": {"ang": [2.35, 2.35], "bond_index_ICOBI": [0.25, 0.25]}, "adsorbate H (which had bonds to 1 Si) to surface Cu": {"ang": [1.61, 1.61], "bond_index_ICOBI": [0.13, 0.13]}}, "height_of_its_lowest_Si_over_the_outermost_Cu_ang": 2.08, "its_most_changed_bonds_free_and_adsorbed_ang": {"Si–H": [[1.481, 1.681], [1.481, 1.681], [1.481, 1.485], [1.481, 1.485]]}, "largest_move_in_the_slab_but_for_H_ang": {"Cu": 0.11}, "shortest_distance_to_its_periodic_images_ang": 6.81}, "parts_of_the_energy_eV": {"straining_the_slab": 0.06, "straining_the_adsorbate": 1.35, "joining_the_two_in_those_shapes": -2.19}, "rVV10's_term_within_the_whole_eV": -0.25, "bader_charges_e": {"net_on_the_adsorbate's_atoms": -0.11, "at_its_closest_bonds_before_and_after": {"adsorbate Si (which had bonds to 4 H)": [2.77, 2.32], "adsorbate H (which had bonds to 1 Si)": [-0.69, -0.53], "surface Cu": [-0.02, 0.02]}}, "dipole_of_the_free_adsorbate_debye": 0.0, "work_function_clean_and_covered_eV": [4.66, 4.51], "d_band_centre_of_the_clean_site_from_the_fermi_level_eV": {"Cu": -2.5}, "vibrations": {"about": "Harmonic and unscaled. The slab is fixed but for atoms bonded to the adsorbate (unless 6.5 or more times as heavy as their partner), so some modes are partly the slab's. The zero-point change is with all of it fixed. The adsorbed list has only modes with over 12% of their kinetic energy on the adsorbate. Modes against the surface are rough, and those under 100 cm⁻¹ aren't listed.", "free_per_cm": [2243, 2243, 2242, 2233, 977, 977, 908, 907, 907], "adsorbed_per_cm": [2196, 2190, 1469, 1440, 1121, 1098, 894, 812, 627, 562, 337, 261, 241, 215, 127], "change_of_zero_point_energy_on_adsorption_eV": -0.02}, "structure": {"about": "In Å, from the slab's nearest atom, with z along the outward normal.", "cell_ang": [[10.07, 0.0, 0.0], [0.0, 10.07, 0.0], [0.0, 0.0, 22.0]], "adsorbate": ["Si 0.00 1.28 1.98", "H 1.22 1.28 2.83", "H 0.00 -0.35 1.57", "H 0.00 2.91 1.57", "H -1.21 1.28 2.84"], "nearest_atoms_of_the_slab": ["Cu 0.00 0.00 0.00", "Cu 0.00 2.56 0.00", "Cu 0.00 -2.51 -0.10", "Cu 0.00 5.06 -0.10", "Cu 2.55 0.02 -0.12", "Cu 2.55 2.54 -0.12", "Cu -2.55 2.54 -0.12", "Cu -2.55 0.02 -0.12", "Cu 2.52 -2.50 -0.12", "Cu 2.52 5.05 -0.12", "Cu -2.52 5.05 -0.12", "Cu -2.52 -2.50 -0.12", "Cu 1.25 -1.23 -1.84", "Cu 1.25 3.79 -1.84", "Cu -1.25 3.79 -1.83", "Cu -1.25 -1.23 -1.83"]}}, "as_the_other_functionals_relaxed_it": {"rev-vdW-DF2": {"lattice_longer_by_percent": 1.3, "bond_from_its_Si_to_Cu_ang": 2.42}, "vdW-DF2": {"lattice_longer_by_percent": 5.4, "binding": "No atom of it is within bonding distance of the surface, and it has no ordinary hydrogen bond.", "distance_from_its_H_to_Cu_ang": 3.0}, "RPBE": {"lattice_longer_by_percent": 3.2, "bond_from_its_Si_to_Cu_ang": 2.45}}, "orbital_levels_from_the_vacuum_eV": {"about": "An empty level within 1.2 eV of the vacuum is left out.", "r²SCAN+rVV10": {"free_adsorbate": {"highest_filled": -8.83}}}, "runs_below": "They are those on the slab with its adsorbate, and any that ran out of memory. The references' had like inputs, and are left out with their warnings. The first steps were stopped after six on purpose, which the DFT code can call a failure.", "run_times": ["relaxations with a learned potential, and not DFT (69 atoms): 27 s on one shared H100.", "search for poses with the learned potential PET-MAD-S 1.6.0 and D3 (69 atoms): 543 s on 16 vCPUs (AMD EPYC).", "r²SCAN+rVV10 first steps from several poses in the DFT code, 3 runs (69 atoms): 301 to 881 s each on 8 vCPUs (AMD EPYC).", "r²SCAN+rVV10 relaxation, 2 runs (69 atoms): 284 to 647 s each on 8 vCPUs (AMD EPYC, Intel Xeon).", "r²SCAN+rVV10 forces at displaced structures, for vibrations, in the DFT code (69 atoms): 1,573 s on 8 vCPUs (AMD EPYC).", "r²SCAN+rVV10 single point, 2 runs (69 atoms): 423 to 531 s each on 16 vCPUs (AMD EPYC, Intel Xeon).", "rev-vdW-DF2 relaxation, 2 runs (69 atoms): 63 to 76 s each on 8 vCPUs (AMD EPYC).", "rev-vdW-DF2 single point, 2 runs (69 atoms): 76 to 89 s each on 16 vCPUs (AMD EPYC).", "vdW-DF2 relaxation, 2 runs (69 atoms): 96 to 463 s each on 8 vCPUs (AMD EPYC).", "vdW-DF2 single point, 2 runs (69 atoms): 57 to 96 s each on 16 vCPUs (AMD EPYC).", "RPBE relaxation, 2 runs (69 atoms): 66 to 198 s each on 8 vCPUs (AMD EPYC, Intel Xeon).", "RPBE single point, 2 runs (69 atoms): 72 to 100 s each on 16 vCPUs (AMD EPYC, Intel Xeon)."]}